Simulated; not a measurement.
{"film": "Mo", "face": "Mo(111)", "precursor": "Mo(CH2CHCH2)Cp(CO)2", "co_reactants": ["O3"], "abbreviations": {"CpH": "cyclopentadiene, C5H6", "Cp": "cyclopentadienyl, C5H5"}, "about": "A calculated cycle of thermal atomic layer deposition (ALD), in growth on one face of the film itself, so it says nothing of nucleation on another material. Its values are calculated, and use a measurement only where they say so. The precursor and the process may never have been tried, and volatility wasn't calculated. * marks an adsorbed species, (g) a gas and (s) a solid. Formulas show which atoms are joined, and no multiple bonds.", "caveat": "In rev-vdW-DF2's tests of this slab with Cl, CO and an adatom, a finer k-mesh than the energies' moved an energy of adsorption by up to 0.03 eV (1.5%), a wider cell (where the site was the same) by 0.010 eV (0.6%), and more held layers by 0.06 eV (3.7%), where the percentages are of those energies' mean size.", "series": ["Thermal ALD on Mo(111) with O3, in which the metal's precursor changes", "Thermal ALD on Mo(111) from Mo(CH2CHCH2)Cp(CO)2, in which the co-reactant changes", "Thermal ALD from Mo(CH2CHCH2)Cp(CO)2 and O3, in which the film or its face changes"], "conditions": "Mo(CH2CHCH2)Cp(CO)2 at 10 Pa for 2 s, then O3 at 100 Pa for 10 s, each followed by 5 s in vacuum.", "method": {"slab": "The slab was cut from the crystal at rev-vdW-DF2's lattice (a = 3.149 Å), and is 9.7 Å thick, with its lowest 50% of atoms held. In rev-vdW-DF2 its surface energy is 8% above that of the lowest face that was tried, (110).", "dft": "Plane-wave PAW DFT in our DFT code. Each adsorbed fragment and each step was calculated alone on a slab about 11 to 14 Å wide. Learned potentials proposed poses and paths, and rev-vdW-DF2 gave the structures and the adsorbates' harmonic vibrations. r²SCAN+rVV10, optB88-vdW and RPBE are single points on those. optB88-vdW is close kin to rev-vdW-DF2, so their agreement shows little. RPBE has no dispersion, and can leave a molecule unbound on those structures, which acts as a false barrier to its landing, so its kinetics means little for bulky precursors.", "network": "The steps were listed by rule: the loss of each ligand, the scissions of small fragments, chosen transfers of H and of ligands, and the ways to volatile products. A step outside that list may be faster. A metal complex or silane that any of our cycles doses is taken only in the pose in which it lands, even where a step makes it on the face. Some have a form that is lower by 0.2 to about 2 eV, so such a step can be far too slow. A larger ligand breaks down only by the one or two routes that a rough search with the learned potential PET-MAD found easiest, and takes H in one order. That choice matters: for one Ru precursor, adding other cycles' carbon fragments cut the growth 7 to 600 times, and the precursor's own deposition thousands of times.", "rates": "Harmonic transition-state theory, on the adsorbates' own modes less a saddle's lowest, with those under 50 cm⁻¹ raised to that, and ideal gases with their full entropy. There's no tunnelling, and equivalent paths count once. Diffusion and a molecule's landing in its adsorbed state are assumed to have no barrier. An atom joins or leaves a solid, with no barrier, as a bare adatom. On a flat face a lone one usually lies well above the solid, so the last ligand may leave more easily at a real step or island. A metal atom can also do so with one of the face's O, as at a kink, and in a further run with one halogen. Either can give etching, which may or may not be real. Where DFT's layers of a compound film's own elements, or of Al or Zn, gather into islands, atoms also pass straight between those and the solids, which can speed etching as well as growth, though a step's values are a lone adatom's. Other atoms first have to leave theirs.", "simulation": "Our own mean-field rate equations, with 15 sites a nm² and nothing fitted to measurements, ran from the clean face for up to 100 cycles. Residues can go on building up for thousands, so even a growth that isn't marked as still changing may later fall, or stop. By-products never return, one with a metal, Si or B but no C or H leaves no faster than its vapour pressure in that functional allows (where it isn't also a reactant, and the calculated solids and 100 Pa of O2 can make it up; RPBE's is often many powers of ten above the others', and can give false etching), and the face keeps its structure. In a cycle, residues stay on top and block the face, and a solid that their chemical potentials favour is only noted. The precursor was also run by itself, on the steps that all its cycles on this face share, and once more with its metal's carbides, nitrides, oxides and phosphides free to grow and one atomic layer of the film within reach. Any carbon of its own can also become graphite, with no barrier, in a third such run, and in no other. In those three its own O, and its N except on a nitride, are crowded as its other fragments are. No other solid has a surface of its own, so the model can miss the growth of an oxide that ends a real window. The cycles ended sooner only where they repeated exactly, or were very slow to integrate. Any others are marked as still changing if their deposit varied by over 5% plus 0.005 atoms a nm² in the last 30, unless they swing. A swing's mean can depend on the time steps. Bare foreign adatoms that are under 1e-20 a site name no solid, unless the face also holds islands of them, or bare carbon chains.", "crowding": "A fragment's binding weakens as in DFT's layers of it, or of one with the same two or more atoms other than H, and steeply beyond the densest, which a small cell can make too sharp for a large ligand. Any other, and NH3, is raised by the layer's spreading pressure times its van der Waals footprint, and if it's volatile by at most its binding. Any attraction in DFT's layers is left out, unless single atoms gather into islands. A gas with a calculated vapour pressure counts as volatile above 1e-4 Pa, a sharp switch that can itself start or stop the growth. Only this cycle's own layers lend their curves, so another cycle on this face may crowd the same fragment differently. A molecule that may lie on top of the layer takes almost no room, so one that evaporates slowly can pile up past a layer. A metal complex's saddle is raised as its reactants are, and any other by the mean of its two sides. There are no hydrogen bonds between unlike species, so NH3 and H2O are hindered too much. In 5678 of our rev-vdW-DF2 calculations of a fragment or a saddle in a layer of another, made after this rule was chosen, the mean rise was 0.52 eV, and 0.80 eV by this rule, whose mean error was 0.50 eV (77% of the rises' mean size). 40% of those layers were of O, CO, Cl or F, and 75% on pure metals. A full layer can jam, since a step's products need their whole size in it, which can give a false lack of growth. Growth can be very sensitive to those sizes: making one residue 7% smaller cut one cycle's a hundredfold, and giving fragments that differ only in H their own sizes, in place of one, moved some onsets by over 200 K, in several functionals alike. The model also assumes that H crowds only H, that bare metal atoms crowd only each other, that a co-reactant's own O, N, halogen, Si, B, Al or Zn species crowd only each other (but for O beside a halide or oxide precursor), and that all the rest crowd each other. In DFT's layers those groups do crowd each other. The assumption stands in for a real layer's defects and for reactions on top of it, so the groups' amounts can add up to more than a real face holds. One further run has a single group. Where a layer was calculated in two cells, and its lone fragment binds more strongly in the wider one than in the narrower, that gain is left out, as is any smaller repulsion. Here an adsorbed metal atom with two or more O and nothing else is crowded as those O are, since by its footprint it would take the place of a layer of O. DFT's few cells of such oxides among O crowd them less than that, so their escape may be underestimated."}, "checks_against_measurements": ["This model missed our pass mark against published processes (70% of each outcome right, and temperatures within 50 K, better than guessing their median and 75% in order). So did an earlier version, whose cases guided its changes. It ran at its own doses, on flat faces, and is fitted to no case, but wasn't built blind to any. Growth counted, self-limited or not, at any temperature that the paper tried, unless one foreign solid stayed favoured. The figures are rev-vdW-DF2's. Its new cases are too few for a pass. Of 6 processes that grew the metal, it grew it in 3, but all of those are just old cases with one more dose. In 6 that grew an oxide or a nitride, it grew no metal, but nothing else either. For 7 precursors, its temperatures of decomposition were a mean 219 K from the published ones (42% of the absolute temperature; +162 K with its sign), or 120 K (23%; +40 K) if their carbon can become graphite, against 85 K for guessing their median. Many of the published ones are only upper bounds, and one is disputed. On the old cases, which are no test of the changes, it grew the metal in 19 of the 24 that did (RPBE in 4, and rev-vdW-DF2 in 2 if every adsorbate crowds every other), and wrongly in 3 of the 11 that didn't. It was off by 78 K (16%; +58 K) in 18 lowest reported temperatures of growth, against 47 K for guessing, and by 267 K (50%; +255 K) in 8 of decomposition, or 126 K (24%; +37 K) with graphite, against 86 K. Temperatures outside 50 to 650 °C count as those ends, and without graphite 9 of the 15 precursors didn't decompose below 650 °C. Most of the processes that grew the metal burn the ligands of Ru, Rh or Ir, and none confirms the model's growth from a chloride, or of a silicide or an aluminide.", "The model also missed our pass mark on published processes for Co, Cu, Ni, Pt, W and four nitrides, with no silicide or aluminide among them. They were listed beforehand, but the model was then changed after runs on closely related cycles, and a few weren't calculated. In rev-vdW-DF2 it grew the metal in 13 of 15 that did (7 if every adsorbate crowds every other, and 4 in RPBE), though two of those were only a Cu precursor's own decomposition. The count stayed at 13 until more of nitrogen's steps were added, which made it 14, but that came after these results had been seen, so the gain is no test. It grew the metal in just 2 of 12 more that had been set aside as poorer tests. It grew a conducting nitride in 2 of 10 that did, and only from 450 °C. Of 28 that gave an oxide, another nitride or nothing, it wrongly grew the conductor in 11 (4 with that crowding), and nothing in 14. With O₂ or O₃ as the only co-reactant, all 12 processes of Co, Cu, Ni and W really gave oxides, but it gave the metal in 7. It was off by a mean 122 K (23% of the absolute temperature; +89 K with its sign) in 11 lowest reported temperatures of growth, most of all on the nitrides, against 79 K for guessing their median. In 11 temperatures of decomposition, many only bounds and none on Cu or Ni, it was off by 264 K (51%; +264 K), or 135 K (26%; +84 K) with graphite, against 66 K. Those figures count as 650 °C the 2 that didn't grow below that, and the 7 that didn't decompose (1 with graphite).", "Against the tabulated enthalpies of 26 whole reactions of 12 precursors (halides, carbonyls and RuO₄), for each molecule of precursor, the mean absolute error was 1.57 eV (47% of the mean size) in rev-vdW-DF2, 1.59 (47%) in r²SCAN+rVV10, 1.94 (57%) in optB88-vdW and 1.76 (52%) in RPBE. Every one was too far uphill in every method, so the methods' spread doesn't show this error. VASP repeated three of them in all but RPBE, and was a further 0.05 to 0.36 eV uphill (2% to 13% of the error). In rev-vdW-DF2, 93 differences between them of over 0.3 eV (5.1 on average) were 15% off, and 95% had the right sign. So rev-vdW-DF2 missed our pass mark (0.5 eV and 15%). For 3 that burn two precursors' ligands, the mean absolute error was 5.53 eV (8.9% of the mean size) in rev-vdW-DF2, 4.46 (7.1%) in r²SCAN+rVV10, 5.67 (9.1%) in optB88-vdW and 4.88 (7.8%) in RPBE. So rev-vdW-DF2 missed our pass mark (the same).", "Against 15 barriers of small molecules on Ru, Rh, Ir and NiAl, derived from measurements (three are those of functionals that match molecular beams, one of them RPBE), the mean absolute error was 0.41 eV (46% of the mean size) in rev-vdW-DF2, 0.50 (55%) in r²SCAN+rVV10, 0.35 (39%) in optB88-vdW and 0.16 (18%) in RPBE. On average rev-vdW-DF2 put the 7 from the gas 0.56 eV (77%) too low, the 5 splittings on the surface 0.29 eV (31%) too low and the 3 recombinations 0.28 eV (22%) too high. In rev-vdW-DF2, 29 differences between them of over 0.2 eV (0.87 on average) were 58% off, and 86% had the right sign. So rev-vdW-DF2 missed our pass mark (0.2 eV and 25%, with differences under 50% off and 85% right in sign). RPBE met it. Trends between faces are barely tested. No measured case had a halogen, a precursor or a large ligand, or was on Mo or a silicide.", "Against 9 binding energies of H, O and small molecules on Ru, Rh and Ir, derived from measurements, the mean absolute error was 0.33 eV (29% of the mean size) in rev-vdW-DF2, 0.49 (43%) in r²SCAN+rVV10, 0.33 (29%) in optB88-vdW and 0.29 (25%) in RPBE. In rev-vdW-DF2, all of them were too strong. RPBE's error is mostly that of NH₃ and two alkanes, which it binds too weakly or not at all. In rev-vdW-DF2, 7 differences between them of over 0.2 eV (0.61 on average) were 25% off, and 100% had the right sign. So rev-vdW-DF2 missed our pass mark (0.2 eV and 25%, with differences under 50% off and 85% right in sign). Trends between faces are barely tested. No measured case had a halogen, a precursor or a large ligand, or was on Mo or a compound."], "this_network": {"fragments": 94, "steps": {"with a saddle": 175, "with an estimated top": 7, "dropped, since a fragment of theirs falls apart by itself": 2}, "layers": 13}, "how_steps_are_given": "Each functional's list is the reaction energy and the barrier (electronic, in eV), and log10 of the rate constant per second at 200, 300 and 400 °C. All are for the bare face, and count from reactants that lie apart, so crowding changes them. A rate is the constant times each reactant's coverage, and a landing's is for one site at its dose's pressure. The bonds and the prefactor are rev-vdW-DF2's, and the prefactor goes with the electronic barrier at 300 °C. The lists of fastest steps rank only scissions, chosen transfers and desorption, and not additions or most other reverse steps, which may be faster.", "cycle": {"simulation": "rev-vdW-DF2's at 350 °C", "outcome": "self-limited growth", "its last cycle's balance for each Mo atom, to two figures, without traces but with side reactions, which an endless supply of gas can make huge": "Mo(CH2CHCH2)Cp(CO)2(g) + 5.4e+06 O3(g) → Mo(s) + 0.22 CH3CHCH2(g) + 5.5 CO2(g) + 3.7 CO(g) + 4.3 H2(g) + 8.1e+06 O2(g)", "doubt": "For its gases to leave at 350 °C, the model's crowding has to weaken their binding: O2's by at least 5.3 eV. On a real face they may stay, or react in another way.", "route": "One closed route along that cycle's net flows, for one unit of Mo. Others run beside it, so its net reaction needn't be the balance.", "net": {"reaction": "Mo(CH2CHCH2)Cp(CO)2(g) + 14/3 O3(g) → Mo(s) + 6 CO2(g) + 4 CO(g) + 5 H2(g)", "electronic energy, and free energy at 200, 300 and 400 °C with each gas at 1 bar, in eV": {"rev-vdW-DF2": [-29.67, -36.52, -37.77, -39.01], "r²SCAN+rVV10": [-31.07, -37.93, -39.17, -40.42], "optB88-vdW": [-30.22, -37.07, -38.31, -39.56], "RPBE": [-30.69, -37.54, -38.79, -40.03]}, "agreement": "The functionals agree on the sign at 300 °C, where they differ by up to 1.40 eV, or 4% of its mean size.", "by_other_methods": {"about": "Enthalpy at 298 K, partly from measurement. The gases and the solid's free atoms are in each method, in Gaussians, with rev-vdW-DF2's vibrations. The atoms condense by their elements' measured enthalpies of sublimation (CRC Handbook, 2000), and a compound forms from its elements in rev-vdW-DF2. It has no spin–orbit coupling, whose lowering of a heavy atom would put deposition further downhill. No rate or simulation uses it. Against the tabulated enthalpies of 12 reductions of gaseous halides and oxides by H₂, the mean absolute error was 0.46 eV (20% of the mean size) in ωB97M-V, 0.55 (23%) in ωB97M(2) and 0.35 (15%) in CCSD(T). So ωB97M-V missed our pass mark (0.5 eV and 15%). On the 26 reactions by which the slabs' methods were checked, the mean absolute error was 0.72 eV (21% of the mean size) in ωB97M-V, 0.85 (25%) in ωB97M(2) and 0.32 (9.4%) in CCSD(T). On the 3 that burn ligands, the mean absolute error was 1.68 eV (2.7% of the mean size) in ωB97M-V, 1.68 (2.7%) in ωB97M(2) and 0.32 (2.1%) in CCSD(T) (on the 1 that gave a value). No scored case had Rh or Ir.", "enthalpy_at_25_°C_eV": {"CCSD(T)": -34.77, "ωB97M-V": -36.05, "ωB97M(2)": -35.38}}}, "doses": [{"dose": "Mo(CH2CHCH2)Cp(CO)2", "sum": "Mo(CH2CHCH2)Cp(CO)2(g) + 2 O* → Mo(s) + 4 CO(g) + 5 H2(g) + 3 C2*", "steps": [{"step": "Mo(CH2CHCH2)Cp(CO)2(g) → Mo(CH2CHCH2)Cp(CO)2*", "rev-vdW-DF2": [-4.98, 0.0, 3.7, 3.7, 3.6], "r²SCAN+rVV10": [-5.6, 0.0, 3.7, 3.7, 3.6], "optB88-vdW": [-4.72, 0.0, 3.7, 3.7, 3.6], "RPBE": [-2.25, 0.0, 3.7, 3.7, 3.6]}, {"step": "Mo(CH2CHCH2)Cp(CO)2* → Mo(cyclo[CCHCHCHCH])(CH2CHCH2)(CO)2* + H*", "rev-vdW-DF2": [0.0, 0.69, 6.6, 7.6, 8.3], "r²SCAN+rVV10": [-0.04, 0.74, 6.1, 7.2, 7.9], "optB88-vdW": [-0.01, 0.78, 5.7, 6.8, 7.6], "RPBE": [-0.02, 0.9, 4.4, 5.8, 6.7], "bonds_at_the_saddle": "C–H 1.53 Å", "log10_prefactor": 13.6}, {"step": "Mo(cyclo[CCHCHCHCH])(CH2CHCH2)(CO)2* → Mo(CH2CHCH2)(CO)2* + cyclo[CCHCHCHCH]*", "rev-vdW-DF2": [-0.93, 0.36, 9.1, 9.7, 10.2], "r²SCAN+rVV10": [-1.05, 0.47, 7.9, 8.8, 9.4], "optB88-vdW": [-0.85, 0.36, 9.1, 9.7, 10.2], "RPBE": [-0.83, 0.58, 6.7, 7.8, 8.6], "bonds_at_the_saddle": "Mo–C 2.54 Å", "log10_prefactor": 12.9}, {"step": "Mo(CH2CHCH2)(CO)2* → Mo(CH2CHCH2)(CO)* + CO*", "rev-vdW-DF2": [0.06, 0.1, 12.0, 12.2, 12.3], "r²SCAN+rVV10": [0.11, 0.11, 12.1, 12.3, 12.4], "optB88-vdW": [0.08, 0.09, 12.1, 12.3, 12.4], "RPBE": [-0.07, 0.04, 12.6, 12.7, 12.7], "bonds_at_the_saddle": "Mo–C 2.76 Å", "log10_prefactor": 13.0}, {"step": "Mo(CH2CHCH2)(CO)* → Mo(CH2CHCH2)* + CO*", "rev-vdW-DF2": [-0.13, 0.06, 12.1, 12.3, 12.3], "r²SCAN+rVV10": [-0.11, 0.03, 12.4, 12.5, 12.5], "optB88-vdW": [-0.11, 0.05, 12.2, 12.3, 12.4], "RPBE": [-0.23, 0.03, 12.5, 12.5, 12.6], "bonds_at_the_saddle": "Mo–C 2.51 Å", "log10_prefactor": 12.8}, {"step": "cyclo[CCHCHCHCH]* → cyclo[CCCHCHCH]* + H*", "rev-vdW-DF2": [-0.74, 0.36, 10.8, 11.1, 11.4], "r²SCAN+rVV10": [-0.84, 0.35, 10.9, 11.2, 11.5], "optB88-vdW": [-0.61, 0.53, 8.9, 9.6, 10.1], "RPBE": [-0.52, 0.62, 8.0, 8.9, 9.5], "bonds_at_the_saddle": "C–H 1.45 Å", "log10_prefactor": 14.3}, {"step": "cyclo[CCCHCHCH]* → CHCHCHCC*", "rev-vdW-DF2": [-0.28, 0.9, 4.4, 6.0, 7.1], "r²SCAN+rVV10": [-0.32, 0.9, 4.4, 6.0, 7.1], "optB88-vdW": [-0.26, 0.94, 3.9, 5.6, 6.8], "RPBE": [-0.19, 0.99, 3.4, 5.2, 6.4], "bonds_at_the_saddle": "C–C 1.89 Å", "log10_prefactor": 13.9}, {"step": "CHCHCHCC* → CCHCHCC* + H*", "rev-vdW-DF2": [-0.03, 0.69, 7.7, 8.7, 9.4], "r²SCAN+rVV10": [-0.03, 0.73, 7.2, 8.3, 9.1], "optB88-vdW": [0.03, 0.77, 6.8, 8.0, 8.8], "RPBE": [0.04, 0.73, 7.3, 8.3, 9.1], "bonds_at_the_saddle": "C–H 1.63 Å", "log10_prefactor": 14.8}, {"step": "Mo(CH2CHCH2)* → Mo* + CH2CHCH2*", "rev-vdW-DF2": [0.29, 0.6, 6.8, 7.9, 8.7], "r²SCAN+rVV10": [0.36, 0.69, 5.9, 7.2, 8.0], "optB88-vdW": [0.25, 0.56, 7.3, 8.3, 9.0], "RPBE": [0.4, 0.73, 5.5, 6.8, 7.7], "bonds_at_the_saddle": "Mo–C 2.95 Å", "log10_prefactor": 13.2}, {"step": "CCHCHCC* → CHCC* + CHC*", "rev-vdW-DF2": [-0.33, 1.19, 2.0, 4.1, 5.5], "r²SCAN+rVV10": [-0.54, 1.13, 2.6, 4.6, 6.0], "optB88-vdW": [-0.25, 1.29, 0.9, 3.1, 4.7], "RPBE": [-0.26, 1.32, 0.6, 2.9, 4.5], "bonds_at_the_saddle": "C–C 1.85 Å", "log10_prefactor": 14.5}, {"step": "CH2CHCH2* → CH2CCH2* + H*", "rev-vdW-DF2": [-0.09, 0.75, 6.2, 7.4, 8.2], "r²SCAN+rVV10": [-0.12, 0.8, 5.6, 6.9, 7.8], "optB88-vdW": [-0.06, 0.81, 5.6, 6.8, 7.7], "RPBE": [-0.01, 0.82, 5.5, 6.7, 7.6], "bonds_at_the_saddle": "C–H 1.71 Å", "log10_prefactor": 14.0}, {"step": "CH2CCH2* → CH2CCH* + H*", "rev-vdW-DF2": [-0.79, 0.25, 11.6, 11.8, 11.9], "r²SCAN+rVV10": [-0.9, 0.22, 11.8, 12.0, 12.1], "optB88-vdW": [-0.63, 0.44, 9.5, 10.0, 10.4], "RPBE": [-0.56, 0.51, 8.8, 9.5, 10.0], "bonds_at_the_saddle": "C–H 1.46 Å", "log10_prefactor": 13.9}, {"step": "CH2CCH* → CH2CC* + H*", "rev-vdW-DF2": [-0.34, 0.53, 8.7, 9.5, 10.1], "r²SCAN+rVV10": [-0.4, 0.53, 8.6, 9.4, 10.1], "optB88-vdW": [-0.36, 0.55, 8.4, 9.3, 9.9], "RPBE": [-0.38, 0.53, 8.6, 9.5, 10.1], "bonds_at_the_saddle": "C–H 1.53 Å", "log10_prefactor": 14.1}, {"step": "CH2CC* → CHCC* + H*", "rev-vdW-DF2": [-0.01, 0.7, 6.9, 8.0, 8.8], "r²SCAN+rVV10": [-0.11, 0.71, 6.9, 8.0, 8.8], "optB88-vdW": [0.02, 0.78, 6.1, 7.4, 8.2], "RPBE": [0.06, 0.79, 5.9, 7.2, 8.1], "bonds_at_the_saddle": "C–H 1.50 Å", "log10_prefactor": 14.2}, {"step": "CHCC* + O* → CCCHO*", "times": "2", "rev-vdW-DF2": [0.88, 1.36, -2.0, 0.5, 2.3], "r²SCAN+rVV10": [0.93, 1.48, -3.3, -0.6, 1.3], "optB88-vdW": [0.91, 1.34, -1.9, 0.6, 2.4], "RPBE": [0.79, 1.26, -1.0, 1.4, 3.0], "bonds_at_the_saddle": "C–O 1.96 Å", "log10_prefactor": 12.4}, {"step": "CCCHO* → HCO* + C2*", "times": "2", "rev-vdW-DF2": [0.1, 0.36, 9.6, 10.2, 10.6], "r²SCAN+rVV10": [0.09, 0.35, 9.6, 10.3, 10.7], "optB88-vdW": [0.09, 0.36, 9.6, 10.2, 10.6], "RPBE": [-0.03, 0.34, 9.8, 10.4, 10.8], "bonds_at_the_saddle": "C–C 2.02 Å", "log10_prefactor": 13.4}, {"step": "HCO* → CO* + H*", "times": "2", "rev-vdW-DF2": [-0.59, 0.1, 12.9, 12.9, 13.0], "r²SCAN+rVV10": [-0.62, 0.1, 12.9, 12.9, 13.0], "optB88-vdW": [-0.56, 0.15, 12.4, 12.5, 12.6], "RPBE": [-0.56, 0.12, 12.7, 12.8, 12.8], "bonds_at_the_saddle": "C–H 1.41 Å", "log10_prefactor": 13.8}, {"step": "CHC* → C2* + H*", "rev-vdW-DF2": [-0.3, 0.45, 9.4, 10.1, 10.6], "r²SCAN+rVV10": [-0.37, 0.44, 9.4, 10.1, 10.6], "optB88-vdW": [-0.32, 0.48, 9.1, 9.8, 10.3], "RPBE": [-0.32, 0.45, 9.3, 10.0, 10.5], "bonds_at_the_saddle": "C–H 1.50 Å", "log10_prefactor": 14.0}, {"step": "CO* → CO(g)", "times": "4", "rev-vdW-DF2": [2.03, 2.03, -5.0, -1.3, 1.3], "r²SCAN+rVV10": [2.18, 2.18, -6.6, -2.6, 0.1], "optB88-vdW": [1.92, 1.92, -3.8, -0.3, 2.1], "RPBE": [1.42, 1.42, 1.5, 4.0, 5.8], "log10_prefactor": 16.6}, {"step": "2 H* → H2*", "times": "5", "rev-vdW-DF2": [0.9, 1.0, 2.9, 4.7, 6.0], "r²SCAN+rVV10": [1.05, 1.12, 1.6, 3.7, 5.1], "optB88-vdW": [0.91, 1.03, 2.6, 4.5, 5.8], "RPBE": [0.9, 1.0, 2.9, 4.7, 6.0], "bonds_at_the_saddle": "H–H 1.21 Å", "log10_prefactor": 13.5}, {"step": "H2* → H2(g)", "times": "5", "rev-vdW-DF2": [0.22, 0.22, 12.4, 12.7, 12.9], "r²SCAN+rVV10": [0.3, 0.3, 11.6, 12.0, 12.3], "optB88-vdW": [0.19, 0.19, 12.8, 13.0, 13.1], "RPBE": [0.03, 0.03, 13.0, 13.1, 13.1], "log10_prefactor": 14.7}, {"step": "Mo* → Mo(s)", "reaction_energy_eV": {"rev-vdW-DF2": -0.21, "r²SCAN+rVV10": -0.24, "optB88-vdW": -0.19, "RPBE": -0.17}}]}, {"dose": "O3", "sum": "14/3 O3(g) + 3 C2* → 6 CO2(g) + 2 O*", "steps": [{"step": "O3(g) → 3 O*", "times": "14/3", "note": "No minimum was found for O3*, whose pieces stand for it.", "rev-vdW-DF2": [-12.58, 0.0, 5.1, 5.0, 5.0], "r²SCAN+rVV10": [-13.39, 0.0, 5.1, 5.0, 5.0], "optB88-vdW": [-12.69, 0.0, 5.1, 5.0, 5.0], "RPBE": [-11.01, 0.0, 5.1, 5.0, 5.0]}, {"step": "C2* + O* → CCO*", "times": "3", "rev-vdW-DF2": [1.1, 1.76, -5.7, -2.5, -0.2], "r²SCAN+rVV10": [1.18, 1.82, -6.4, -3.0, -0.7], "optB88-vdW": [1.12, 1.76, -5.7, -2.5, -0.2], "RPBE": [0.87, 1.62, -4.3, -1.2, 0.9], "bonds_at_the_saddle": "C–O 1.70 Å", "log10_prefactor": 13.0}, {"step": "CCO* → CO* + C*", "times": "3", "rev-vdW-DF2": [0.58, 0.72, 5.8, 7.1, 8.0], "r²SCAN+rVV10": [0.63, 0.75, 5.5, 6.9, 7.8], "optB88-vdW": [0.54, 0.69, 6.2, 7.4, 8.3], "RPBE": [0.52, 0.65, 6.6, 7.7, 8.6], "bonds_at_the_saddle": "C–C 2.15 Å", "log10_prefactor": 13.5}, {"step": "C* + O* → CO*", "times": "3", "rev-vdW-DF2": [0.9, 1.55, -2.9, -0.1, 1.9], "r²SCAN+rVV10": [0.99, 1.65, -4.0, -1.0, 1.2], "optB88-vdW": [0.9, 1.55, -3.0, -0.1, 1.9], "RPBE": [0.62, 1.44, -1.8, 0.8, 2.7], "bonds_at_the_saddle": "C–O 1.76 Å", "log10_prefactor": 13.5}, {"step": "CO* + O* → CO2*", "times": "6", "rev-vdW-DF2": [0.59, 1.16, 0.4, 2.6, 4.1], "r²SCAN+rVV10": [0.58, 1.12, 0.9, 2.9, 4.4], "optB88-vdW": [0.52, 1.18, 0.2, 2.4, 4.0], "RPBE": [0.25, 1.17, 0.3, 2.5, 4.0], "bonds_at_the_saddle": "O–C 1.57 Å", "log10_prefactor": 12.8}, {"step": "CO2* → CO2(g)", "times": "6", "rev-vdW-DF2": [2.0, 2.0, -4.9, -1.3, 1.3], "r²SCAN+rVV10": [2.23, 2.23, -7.4, -3.3, -0.4], "optB88-vdW": [2.03, 2.03, -5.2, -1.5, 1.1], "RPBE": [1.29, 1.29, 2.6, 5.0, 6.6], "log10_prefactor": 16.4}]}]}, "competing_reactions": {"fastest_steps_of_each_reactant_and_ligand": {"Mo(CH2CHCH2)Cp(CO)2*": [{"step": "Mo(CH2CHCH2)Cp(CO)2* → Mo(CH2CHCH2)Cp(CO)* + CO*", "rev-vdW-DF2": [-0.41, 0.57, 7.1, 8.0, 8.7], "r²SCAN+rVV10": [-0.44, 0.56, 7.3, 8.2, 8.8], "optB88-vdW": [-0.29, 0.65, 6.3, 7.4, 8.1], "RPBE": [-0.18, 0.86, 4.0, 5.5, 6.5], "bonds_at_the_saddle": "Mo–C 3.14 Å", "log10_prefactor": 13.1}, {"step": "Mo(CH2CHCH2)Cp(CO)2* → Mo(cyclo[CCHCHCHCH])(CH2CHCH2)(CO)2* + H*", "values": "as above"}, {"step": "Mo(CH2CHCH2)Cp(CO)2* + O* → Mo(cyclo[CCHCHCHCH])(CH2CHCH2)(CO)2* + OH*", "rev-vdW-DF2": [0.62, 0.82, 4.9, 6.2, 7.0], "r²SCAN+rVV10": [0.6, 0.85, 4.6, 5.9, 6.8], "optB88-vdW": [0.59, 0.88, 4.3, 5.7, 6.6], "RPBE": [0.37, 0.87, 4.3, 5.7, 6.6], "bonds_at_the_saddle": "C–H 1.40 Å, H–O 1.25 Å", "log10_prefactor": 13.4}, {"step": "Mo(CH2CHCH2)Cp(CO)2* → Mo(CH2CHCH2)Cp(CO)2(g)", "rev-vdW-DF2": [4.98, 4.98, -34.2, -24.8, -18.2], "r²SCAN+rVV10": [5.6, 5.6, -40.8, -30.3, -22.9], "optB88-vdW": [4.72, 4.72, -31.5, -22.6, -16.3], "RPBE": [2.25, 2.25, -5.2, -0.8, 2.2], "log10_prefactor": 19.0}], "CH2CHCH2*": [{"step": "CH2CHCH2* → CH2CCH2* + H*", "values": "as above"}, {"step": "CH2CHCH2* + O* → CH2CCH2* + OH*", "rev-vdW-DF2": [0.53, 1.22, 1.3, 3.3, 4.7], "r²SCAN+rVV10": [0.52, 1.25, 0.9, 3.0, 4.5], "optB88-vdW": [0.54, 1.29, 0.5, 2.7, 4.2], "RPBE": [0.38, 1.22, 1.3, 3.3, 4.8], "bonds_at_the_saddle": "C–H 1.46 Å, H–O 1.25 Å", "log10_prefactor": 14.0}], "(Cp)*": [{"step": "(Cp)* → cyclo[CCHCHCHCH]* + H*", "rev-vdW-DF2": [-0.03, 0.94, 4.0, 5.5, 6.6], "r²SCAN+rVV10": [-0.14, 0.99, 3.5, 5.1, 6.2], "optB88-vdW": [0.03, 1.03, 3.1, 4.8, 5.9], "RPBE": [0.1, 1.05, 2.9, 4.6, 5.8], "bonds_at_the_saddle": "C–H 1.58 Å", "log10_prefactor": 13.8}, {"step": "(Cp)* + O* → cyclo[CCHCHCHCH]* + OH*", "rev-vdW-DF2": [0.58, 1.31, 0.0, 2.2, 3.8], "r²SCAN+rVV10": [0.5, 1.4, -0.9, 1.4, 3.1], "optB88-vdW": [0.63, 1.34, -0.4, 1.9, 3.5], "RPBE": [0.5, 1.12, 2.0, 3.9, 5.2], "bonds_at_the_saddle": "C–H 1.41 Å, H–O 1.23 Å", "log10_prefactor": 13.7}], "CO*": [{"step": "CO* → C* + O*", "rev-vdW-DF2": [-0.9, 0.64, 6.4, 7.5, 8.3], "r²SCAN+rVV10": [-0.99, 0.66, 6.3, 7.4, 8.2], "optB88-vdW": [-0.9, 0.64, 6.4, 7.5, 8.3], "RPBE": [-0.62, 0.81, 4.6, 6.0, 7.0], "bonds_at_the_saddle": "C–O 1.76 Å", "log10_prefactor": 13.2}, {"step": "CO* → CO(g)", "values": "as above"}]}, "the_precursor_alone": {"about": "One dose and purge of the precursor on the clean face at 400 °C, in rev-vdW-DF2's simulation.", "gases_given_off_less_taken_up_per_nm2": {"H2(g)": 6.5, "CO(g)": 2.2, "Mo(CH2CHCH2)Cp(CO)2(g)": -1.4, "CH3CHCH2(g)": 0.078, "CH2CCH2(g)": 0.071}, "left_on_each_nm2": {"C2*": 5.6, "Mo*": 0.97, "O*": 0.55}, "one_of_its_routes": "Mo(CH2CHCH2)Cp(CO)2(g) → Mo(s) + 2 CO(g) + 5 H2(g) + 4 C2*", "steps": [{"step": "Mo(CH2CHCH2)Cp(CO)2(g) → Mo(CH2CHCH2)Cp(CO)2*", "values": "as above"}, {"step": "Mo(CH2CHCH2)Cp(CO)2* → Mo(CH2CHCH2)Cp(CO)* + CO*", "values": "as above"}, {"step": "Mo(CH2CHCH2)Cp(CO)* → Mo(CH2CHCH2)(Cp)* + CO*", "rev-vdW-DF2": [-0.31, 0.02, 12.7, 12.7, 12.8], "r²SCAN+rVV10": [-0.31, 0.01, 12.8, 12.8, 12.8], "optB88-vdW": [-0.29, 0.01, 12.8, 12.8, 12.8], "RPBE": [-0.53, 0.0, 12.9, 12.9, 12.9], "bonds_at_the_saddle": "Mo–C 2.41 Å", "log10_prefactor": 12.9}, {"step": "Mo(CH2CHCH2)(Cp)* → Mo(Cp)* + CH2CHCH2*", "rev-vdW-DF2": [-0.43, 0.4, 9.5, 10.1, 10.6], "r²SCAN+rVV10": [-0.45, 0.39, 9.6, 10.2, 10.7], "optB88-vdW": [-0.54, 0.43, 9.2, 9.9, 10.4], "RPBE": [-0.85, 0.59, 7.5, 8.5, 9.2], "bonds_at_the_saddle": "Mo–C 2.95 Å", "log10_prefactor": 13.7}, {"step": "Mo(Cp)* → Mo(cyclo[CCHCHCHCH])* + H*", "rev-vdW-DF2": [0.25, 1.21, 1.3, 3.3, 4.7], "r²SCAN+rVV10": [0.19, 1.29, 0.4, 2.6, 4.1], "optB88-vdW": [0.32, 1.26, 0.8, 2.8, 4.3], "RPBE": [0.67, 1.32, 0.1, 2.3, 3.9], "bonds_at_the_saddle": "C–H 1.67 Å", "log10_prefactor": 14.0}, {"step": "Mo(cyclo[CCHCHCHCH])* → Mo* + cyclo[CCHCHCHCH]*", "rev-vdW-DF2": [0.21, 0.76, 4.9, 6.3, 7.2], "r²SCAN+rVV10": [0.27, 0.83, 4.1, 5.6, 6.7], "optB88-vdW": [0.18, 0.75, 5.0, 6.3, 7.3], "RPBE": [0.13, 0.78, 4.6, 6.0, 7.0], "bonds_at_the_saddle": "Mo–C 2.76 Å", "log10_prefactor": 12.9}, {"step": "cyclo[CCHCHCHCH]* → cyclo[CCCHCHCH]* + H*", "values": "as above"}, {"step": "cyclo[CCCHCHCH]* → CHCHCHCC*", "values": "as above"}, {"step": "CHCHCHCC* → CCHCHCC* + H*", "values": "as above"}, {"step": "CCHCHCC* → CHCC* + CHC*", "values": "as above"}, {"step": "CH2CHCH2* → CH2CCH2* + H*", "values": "as above"}, {"step": "CH2CCH2* → CH2CCH* + H*", "values": "as above"}, {"step": "CH2CCH* → CH2CC* + H*", "values": "as above"}, {"step": "CH2CC* → CHCC* + H*", "values": "as above"}, {"step": "CHCC* → CCC* + H*", "times": "2", "rev-vdW-DF2": [0.58, 1.24, 0.6, 2.7, 4.2], "r²SCAN+rVV10": [0.55, 1.25, 0.6, 2.7, 4.2], "optB88-vdW": [0.56, 1.3, -0.1, 2.2, 3.7], "RPBE": [0.61, 1.38, -0.8, 1.5, 3.2], "bonds_at_the_saddle": "C–H 1.56 Å", "log10_prefactor": 13.6}, {"step": "CCC* → C2* + C*", "times": "2", "rev-vdW-DF2": [-1.1, 0.71, 5.5, 6.8, 7.7], "r²SCAN+rVV10": [-1.14, 0.76, 5.0, 6.4, 7.4], "optB88-vdW": [-1.02, 0.68, 5.9, 7.1, 8.0], "RPBE": [-1.04, 0.64, 6.3, 7.4, 8.2], "bonds_at_the_saddle": "C–C 1.97 Å", "log10_prefactor": 13.1}, {"step": "CHC* → C2* + H*", "values": "as above"}, {"step": "CO* → CO(g)", "times": "2", "values": "as above"}, {"step": "2 C* → C2*", "rev-vdW-DF2": [-0.78, 1.27, -0.8, 1.6, 3.3], "r²SCAN+rVV10": [-0.82, 1.28, -0.8, 1.6, 3.2], "optB88-vdW": [-0.76, 1.18, 0.2, 2.4, 4.0], "RPBE": [-0.76, 1.16, 0.5, 2.6, 4.2], "bonds_at_the_saddle": "C–C 3.21 Å", "log10_prefactor": 12.8}, {"step": "2 H* → H2*", "times": "5", "values": "as above"}, {"step": "H2* → H2(g)", "times": "5", "values": "as above"}, {"step": "Mo* → Mo(s)", "values": "as above"}]}, "by_thermodynamics": {"about": "Each reactant's most favourable overall reaction by itself or with the film, whatever its rate, among the calculated solids and this network's gases, by rev-vdW-DF2's free energy at 300 °C.", "Mo(CH2CHCH2)Cp(CO)2": {"reaction": "20 Mo(s) + Mo(CH2CHCH2)Cp(CO)2(g) → 10 Mo2C(s) + MoO2(s) + 5 H2(g)", "electronic energy, and free energy at 200, 300 and 400 °C with each gas at 1 bar, in eV": {"rev-vdW-DF2": [-9.21, -12.23, -12.58, -12.96], "r²SCAN+rVV10": [-8.45, -11.48, -11.83, -12.21], "optB88-vdW": [-8.87, -11.89, -12.24, -12.62], "RPBE": [-5.31, -8.34, -8.69, -9.06]}, "agreement": "The functionals agree on the sign at 300 °C, where they differ by up to 3.89 eV, or 34% of its mean size."}, "O3": {"reaction": "3/2 Mo(s) + O3(g) → 3/2 MoO2(s)", "electronic energy, and free energy at 200, 300 and 400 °C with each gas at 1 bar, in eV": {"rev-vdW-DF2": [-10.72, -9.65, -9.43, -9.23], "r²SCAN+rVV10": [-11.53, -10.45, -10.24, -10.03], "optB88-vdW": [-11.21, -10.13, -9.92, -9.71], "RPBE": [-9.26, -8.18, -7.97, -7.76]}, "agreement": "The functionals agree on the sign at 300 °C, where they differ by up to 2.27 eV, or 24% of its mean size."}}, "decomposition_in_the_gas": {"method": "Single points in Gaussian bases in our DFT code, on PBE0-D3(BJ) structures, for the single steps that a search with the learned potential OrbMol-v2 found likeliest. Saddles have transition-state theory's rates, and bonds that break without one a ceiling, from rejoining at every collision. The rates are for 10 Pa of the vapour in 100 Pa of N2, and are forward ones alone, so less is lost where the products rejoin. Surfaces, chains and routes of several steps aren't counted, and can be far faster. Against 5 measured rates of silanes' and aluminium alkyls' eliminations at high pressure, the rates were off by a mean factor of 18.1 in ωB97M-V, 19.8 in PBE0-D3(BJ) and 86.0 in r²SCAN-D4. As free-energy barriers, in ωB97M-V, 8 differences between them of over 0.2 eV (0.68 on average) were 29% off, and 100% had the right sign. So ωB97M-V missed our pass mark (tenfold, with differences under 50% off and 85% right in sign). No transition metal's rate was checked, nor the slowing at low pressure. These rates aren't in the simulation.", "Mo(CH2CHCH2)Cp(CO)2": {"fastest_at_400_°C": "Mo(CH2CHCH2)Cp(CO)2 → Mo(CH2CHCH2)Cp(CO) + CO", "log10 of a ceiling on the calculated channels' forward rate per second at 200, 300 and 400 °C": {"ωB97M-V": [-2.1, 1.5, 4.0], "PBE0-D3(BJ)": [-6.0, -1.7, 1.3], "r²SCAN-D4": [-6.8, -2.4, 0.7], "ωB97M(2)": [-4.1, -0.2, 2.6], "CCSD(T)": [-3.4, 0.4, 3.1]}}, "O3": {"fastest_at_400_°C": "O3 → O2 + O", "log10 of a ceiling on the calculated channels' forward rate per second at 200, 300 and 400 °C": {"ωB97M-V": [0.5, 1.8, 2.7], "PBE0-D3(BJ)": [0.5, 1.8, 2.7], "r²SCAN-D4": [-1.4, 0.2, 1.4], "ωB97M(2)": [0.3, 1.6, 2.5], "CCSD(T)": [-1.6, 0.1, 1.3]}}}}, "simulated_growth": {"about": "Simulated every 25 °C. Growth is the metal's atoms a nm² in the last cycle, and counts from 0.15. It's unlimited, as in chemical vapour deposition, if it's over 30 or if a dose of the precursor by itself still deposits over a quarter as much after 200 to 1,900 s of it, on the shared steps, which lack any traps or routes that this cycle's add. That deposit may then still be changing, by tenfold or more. What one reactant deposits otherwise is named at about that share, and etching is a net loss of the metal. Such rates assume an endless supply of gas. Self-limited growth needn't be saturated, since the cycle may clear the residues that stop a reactant by itself. A window is where growth is self-limited, the metal's share of the deposit is within 9 at.% of the film's, the precursor doesn't go on depositing with its residues, and no foreign solid is named. One is named only if it's favoured at the end of every dose (in unlimited growth, of the precursor's), among the elements and the incomplete set of compounds, nearly all binary, that were calculated. The face also has to hold over one atom a nm² of each of its foreign elements, even if only in whole ligands, so a solid may be favoured within a window too. Of several, the one that gains most for each of its atoms is named, though another may be more stable. All four functionals put every checked deposition from a halide, a carbonyl or RuO4 too far uphill, by about half of its enthalpy's mean size, so a lack of growth, or etching, may be false even where they agree.", "doubt": "With O2 or O3 alone, all 12 checked published processes of Co, Cu, Ni and W gave oxides, which can't grow in these cycles, so the growth of metallic Mo is probably false. As the precursor lands, a ligand already lets go of much of its hold on the metal, so its binding includes that, and its first barriers aren't those of the whole molecule. Whether a search finds such a form is partly chance, and can make similar precursors' binding differ by over 2 eV. The precursor's carbon has no sink in the model's main runs, so any that stays shuts the face, and limits the growth by assumption. A lack of deposition by the precursor alone, or a window's upper end, is therefore no sign that it's stable. In the other limit, if its carbon can also become graphite with no barrier, which may be too easy, the precursor alone first goes on depositing at 150 °C in rev-vdW-DF2. Only bare C atoms and chains become graphite, so any other fragments can jam the face, and delay that by over 100 K. MoO3 leaves as fast as its vapour pressure in the model allows at 625 to 650 °C in rev-vdW-DF2; 300 to 375 °C in RPBE. That rate is an upper bound, and the pressure can be several powers of ten off, so any etching, onset or end of growth there is unsure. Up to 400 °C the film is etched as MoO3 in only some functionals (375 to 400 °C in RPBE), so that may be their error. At 375 °C that gas's vapour pressure is about 1e-15 Pa in rev-vdW-DF2, 1e-18 Pa in r²SCAN+rVV10, 1e-16 Pa in optB88-vdW and 1e-4 Pa in RPBE. Near or below the simulated amounts of O*, DFT's layers rebuild the face or react, so their saturation is unsure, and a real face may go on reacting. Whether rev-vdW-DF2 has a window rests on which adsorbates are assumed to crowd each other.", "rev-vdW-DF2": {"outcomes": {"50 to 275 °C": "no growth of Mo, with solid MoO2 favoured", "300 to 650 °C": "self-limited growth"}, "°C": [100, 150, 200, 250, 300, 350, 400], "Mo in a cycle": [0, 0, 0, 0, 2.8, 2.8, 2.9], "Mo from the precursor alone, with no sink for its carbon": [0.0064, 0, 0, 0, 0, 0, 0], "Mo from the precursor alone, if its residues can form solids, and its carbon graphite, with no barrier": [0.0073, 1.1, 3.2, 32, 110, 85, 86], "earlier_cycles_that_did_grow_where_the_last_doesn't,_if_ten_or_more": {"275 °C": 11}, "C left in broken ligands by its first dose": [6.3, 13, 12, 10, 11, 11, 11], "at_275_°C_where_the_cycles_give_no_growth": {"left_on_each_nm2": {"O*": 11, "MoO3*": 3.7, "MoO(CH2CHCH2)*": 2.4, "MoO2*": 0.97}}}, "r²SCAN+rVV10": {"outcomes": {"50 to 300 °C": "no growth of Mo, with solid MoO2 favoured", "325 °C": "self-limited growth, with solid MoO2 favoured", "350 to 650 °C": "self-limited growth"}, "°C": [100, 150, 200, 250, 300, 350, 400], "Mo in a cycle": [0, 0, 0, 0, 0, 2.7, 2.7], "Mo from the precursor alone, with no sink for its carbon": [0.013, 0, 0, 0, 0, 0, 0], "Mo from the precursor alone, if its residues can form solids, and its carbon graphite, with no barrier": [0.01, 0.57, 5.6, 110, 1300, 8200, 28000], "C left in broken ligands by its first dose": [6.5, 11, 13, 12, 11, 11, 10], "at_300_°C_where_the_cycles_give_no_growth": {"left_on_each_nm2": {"O*": 13, "MoO(CH2CHCH2)*": 3.0, "MoO3*": 2.2, "MoO2*": 2.1}}}, "optB88-vdW": {"outcomes": {"50 to 250 °C": "no growth of Mo, with solid MoO2 favoured", "275 to 325 °C": "self-limited growth, with solid MoO2 favoured", "350 to 650 °C": "self-limited growth"}, "°C": [100, 150, 200, 250, 300, 350, 400], "Mo in a cycle": [0, 0, 0, 0, 3.5, 3.5, 3.4], "Mo from the precursor alone, with no sink for its carbon": [0.0066, 0, 0, 0, 0, 0, 0], "Mo from the precursor alone, if its residues can form solids, and its carbon graphite, with no barrier": [0.0067, 0.17, 1.1, 1.6, 0.47, 0.96, 11], "C left in broken ligands by its first dose": [7.1, 12, 12, 11, 10, 10, 10], "at_250_°C_where_the_cycles_give_no_growth": {"left_on_each_nm2": {"O*": 14, "MoO3*": 3.4, "MoO(CH2CHCH2)*": 1.8, "MoO(Cp)*": 1.1}}}, "RPBE": {"outcomes": {"50 to 275 °C": "no growth of Mo, with solid Mo4O11 favoured", "300 to 350 °C": "self-limited growth", "375 to 650 °C": "etching"}, "°C": [100, 150, 200, 250, 300, 350, 400], "Mo in a cycle": [0, 0, 0, 0, 2.5, 0.35, -0.41], "Mo from the precursor alone, with no sink for its carbon": [0, 0, 0, 0, 0, 0, 0], "Mo from the precursor alone, if its residues can form solids, and its carbon graphite, with no barrier": [0, 0, 0, 0, 0, 0.0068, 0.008], "C left in broken ligands by its first dose": [10, 9.3, 9.8, 9.0, 8.9, 9.6, 9.8], "at_275_°C_where_the_cycles_give_no_growth": {"left_on_each_nm2": {"O*": 11, "MoO3*": 4.2, "MoO(CH2CHCH2)*": 2.1, "Mo*": 0.95}}}, "rev-vdW-DF2, if every adsorbate crowds every other": {"50 °C": "no growth of Mo, with solid MoO2 favoured", "75 to 450 °C": "no growth of Mo, with solid C favoured", "475 °C": "no growth of Mo, with solid MoO2 favoured", "500 to 525 °C": "self-limited growth, with solid MoC favoured", "550 to 600 °C": "self-limited growth, with solid C favoured", "625 °C": "no growth of Mo, with solid MoO2 favoured", "650 °C": "etching, with solid MoO2 favoured"}}, "one_simulated_cycle": {"about": "Cycle 5 of rev-vdW-DF2's simulation at 350 °C, on each nm². Only the largest amounts are given.", "doses": [{"dose": "Mo(CH2CHCH2)Cp(CO)2", "gases_given_off_less_taken_up": {"H2(g)": 12, "CO(g)": 10, "CO2(g)": 4.0, "Mo(CH2CHCH2)Cp(CO)2(g)": -2.8, "CH3CHCH2(g)": 0.61, "CH2CCH2(g)": 0.09}, "left_after_its_purge": {"C2*": 5.8, "MoO2*": 3.0, "O*": 1.4, "MoO3*": 1.1, "Mo*": 0.72}}, {"dose": "O3", "gases_given_off_less_taken_up": {"O2(g)": 23000000, "O3(g)": -15000000, "CO2(g)": 12}, "left_after_its_purge": {"O*": 12, "MoO3*": 3.2, "MoO2*": 0.96, "Mo*": 0.72}}]}, "simulated_window_up_to_400_°C": {"rev-vdW-DF2": "300 to 400 °C", "r²SCAN+rVV10": "350 to 400 °C", "optB88-vdW": "350 to 400 °C", "RPBE": "300 to 350 °C", "agreement": "All have one, and share 350 °C.", "rev-vdW-DF2, if every adsorbate crowds every other": "none", "what the precursor's own deposition leaves of each window if its carbon can also become graphite with no barrier": {"rev-vdW-DF2": "none", "r²SCAN+rVV10": "none", "optB88-vdW": "none", "RPBE": "300 to 350 °C"}, "caveat": "Within rev-vdW-DF2's window, a long dose of the precursor by itself favours solid MoC. It might go on decomposing on that solid, which the model can't show, so a real window may end far lower.", "solids_within_a_cycle": "At 350 °C rev-vdW-DF2 favours solid C after Mo(CH2CHCH2)Cp(CO)2, by 0.54 eV an atom; and MoO2 after O3, by 1.56 eV an atom. The model keeps such atoms on top, for another dose to remove, so a real film may be less pure, or that solid.", "self-limited growth, without the window's other conditions": {"rev-vdW-DF2": "300 to 400 °C", "r²SCAN+rVV10": "325 to 400 °C", "optB88-vdW": "275 to 400 °C", "RPBE": "300 to 350 °C"}}}